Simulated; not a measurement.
{"formula": "LiMgIrO4", "space_group": "Imma", "property": "refractive index and optical absorption", "method": {"name": "r²SCAN by independent particles, moved to HSE06's gap, without excitons, local fields, phonons or spin–orbit coupling", "program": "dft", "known_error": "We have no test on magnets, and in our tests on 54 other crystals with direct gaps over 1.2 eV, it missed the refractive index measured below the gap by 3% on average."}, "notes": ["Spin–orbit coupling, which is left out, may change the gap and this spectrum.", "The onsets share the error of HSE06's gap. In our one test on a magnet of a 4d or 5d metal HSE06's gap was about 2 eV wider than the measured one, and in 44 magnetic insulators of 3d metals it missed by 0.7 eV on average.", "The remaining notes are on the crystal's structure and ground state.", "With spin–orbit coupling a gap in r²SCAN is usually too narrow, so it needn't be nearer the real one than the gap without.", "The magnetic orders were compared without spin–orbit coupling, which is strong on Ir, and can change which is lowest.", "r²SCAN can choose the wrong magnetic order, or give one to a crystal that really has none."], "caution": "Some of these results are doubtful; see the notes after them.", "structure": {"cell": {"a": 5.998, "b": 6.164, "c": 8.308}, "sites": [["Li", "4e", 0, 0.25, 0.6379], ["Mg", "4c", 0.25, 0.25, 0.25], ["Ir", "4a", 0, 0, 0], ["O", "8h", 0, 0.0207, 0.2288], ["O", "8i", 0.217, 0.25, 1.0004]], "relaxed_in": "r²SCAN", "starting_structure": "a calculated one, made by putting other elements into a structure from the Materials Project or the Crystallography Open Database and relaxing it with the learned potential PET-OMat"}, "values": {"refractive_index_at_long_wavelengths": 2.26, "electronic_permittivity": 5.12, "refractive_index_at_589_nm": 2.54, "refractive_index_at_589_nm_by_polarisation": {"along a": 2.18, "along b": 2.45, "along c": 2.93}, "birefringence_at_long_wavelengths": 0.481, "birefringence_at_589_nm": 0.748, "abbe_number": null, "onset_of_direct_absorption_at_1_per_μm_eV": 2.31, "onset_above_band_gap_eV": 0.36, "onset_of_direct_absorption_at_10_per_μm_eV": 2.66, "direct_absorption_at_589_nm_per_μm": 0, "efficiency_of_an_ideal_solar_cell_0.5_μm_thick_by_direct_absorption_percent": 13.6}, "ground_state": {"method": "r²SCAN", "program": "dft", "energy_above_hull_meV_per_atom": 22, "magnetic_order": "antiferromagnetic"}, "notes_on_the_results": {"notes": ["Every transition is moved up by 1.26 eV, which makes the least direct gap 2.15 eV, as in HSE06. The band gap in HSE06 is 1.95 eV, and without phonons nothing is absorbed between the two.", "The transition across r²SCAN's least direct gap is forbidden or nearly so: its Kane energy 2|p|²/m is under 0.01 eV. The first transition at that point whose mean Kane energy is 1 eV or more lies 2.69 eV higher.", "Some polarisation reaches 1 per μm at 2.18 eV, and at 2.44 eV all of them do, a spread of 0.26 eV. By axis, it is first reached at 2.44 eV along a, 2.35 eV along b and 2.18 eV along c.", "Up to 9 eV, the mean ε₂, smoothed by 0.1 eV, has peaks of 5.5 at 2.8 eV, 7.8 at 3.9 eV, 4.9 at 6.9 eV and 5.1 at 7.9 eV.", "The mean index rises by 0.3449 from 656 to 486 nm, for an Abbe number of 4.5, which doesn't count, since the crystal absorbs at or near those wavelengths.", "Sunlight (AM1.5G) offers 15.6 mA/cm² above the band gap of 1.95 eV, of which a film 500 nm thick on a mirror, with no reflection at its front, absorbs 9.0 by direct transitions. With only the radiative loss of a perfect absorber with that gap, a film's efficiency would be 13.6%. That is as uncertain as the absorption near the edge.", "The shift exceeds the gap that it corrects, so the strength of the absorption near the edge is uncertain. Where that absorption is strong, the index is uncertain too, even at long wavelengths. In a magnet one shift for all transitions is crude, and those within an ion's own shell, which colour many such crystals, are missing. If p, d or f levels of Ir form a band edge, spin–orbit coupling mixes them, which can brighten a weak or forbidden transition, though not one that parity forbids, and can shrink the spread between polarisations.", "The remaining notes are on the crystal's structure and ground state.", "Without a U, the gap in r²SCAN of a compound with moments on an open d shell can be several times too narrow.", "By the formula's charges, its Ir has four 5d electrons, and in an octahedron spin–orbit coupling usually leaves such an ion with no moment (J = 0). So the real crystal may well have no moments on Ir, and no order of them. In our tests K₂OsBr₆ and Ba₂YIrO₆ kept their moments even with the coupling, though both are really non-magnetic (Warzanowski et al., doi:10.1103/PhysRevB.108.125120, 2023; and Hammerath et al., arXiv:1707.06027, 2017)."]}, "run_times": {"this_property": ["HSE06 single point with band energies (28 atoms, 24 k-points, bands at 5 k-points, spin-polarised): 33 s on 16 vCPUs (AMD EPYC).", "r²SCAN single point with independent-particle optics (28 atoms, 144 k-points, 72-point k-mesh for the optics, 200 bands, k·p interpolation between the k-points, spin-polarised): 81 s on 16 vCPUs (AMD EPYC).", "r²SCAN single point with independent-particle optics (28 atoms, 144 k-points, 1 k-point for the optics, 55 empty bands, spin-polarised): 40 s on 16 vCPUs (AMD EPYC).", "Together these used 41 vCPU-minutes."]}}